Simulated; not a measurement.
{"formula": "La2Pd4AlGe3", "space_group": "P-4m2", "property": "optical response and colour of a metal", "method": {"name": "r²SCAN", "program": "dft", "known_error": "In our tests on 21 metals, its reflectance near 633 nm missed the measured one by 4 percentage points in the median, but by 19 to 28 in copper, TiN and AuAl₂, and in an earlier test by 38 in VN."}, "notes": ["The spectrum is that of independent particles, without local fields or spin–orbit coupling. The free electrons' damping isn't calculated, but taken as 0.1 eV. The transitions between bands are smeared by 0.1 eV, and their lifetimes, which would smooth peaks and dips, are left out.", "A reflectance is a flat surface's at normal incidence, and the colour is that of its mirror reflection in daylight. They and ε are means over polarisations. The film is free-standing and has that mean ε, and the sunlight is AM1.5G. The sphere is far smaller than the wavelength, and a value for a range is a mean over photon energy.", "r²SCAN misplaces the f levels of La, so the transitions from or to them are unreliable.", "The lowest plasmon is taken as the first energy at which ε₁ rises through zero with an ε₂ under 2, or under 5 if that zero is sharp. The strongest peak of energy loss can lie far higher. Over 8 eV ε₁ often grazes zero, so the plasmon can be many eV wide, and another zero could have counted. Its energy hasn't been tested against measurement."], "values": {"unscreened_plasma_energy_of_free_electrons_eV": 4.18, "least_unscreened_plasma_energy_over_polarisations_eV": 2.83, "polarisation_of_plasmon_and_onset": "across c", "lowest_plasmon_eV": 12.91, "interband_onset_eV": null, "reflectance_percent": {"450 nm": 41, "550 nm": 50, "633 nm": 54, "650 nm": 54}, "permittivity_at_633_nm": {"ε1": -2.5, "ε2": 13}, "interband_ε2": {"0.5 eV": 85, "0.75 eV": 42, "1 eV": 24, "1.25 eV": 18, "1.5 eV": 16, "2 eV": 13, "3 eV": 7.1, "5 eV": 7.6}, "plasmonic_quality_−ε1/ε2_at_633_nm": 0.19, "colour_CIELAB": {"L*": 76, "a*": -1, "b*": 9, "C*": 9}, "sunlight_absorbed_by_an_opaque_piece_percent": 41, "daylight_through_a_10_nm_film_percent": 35, "width_of_hyperbolic_range_eV": 0.0, "absorption_of_a_small_sphere_in_water_um2_per_um3": {"400 to 700 nm": 25, "700 to 1350 nm": 7.0}, "mean_interband_ε2_from_800_to_2500_nm": 31}, "structure": {"cell": {"a": 4.343, "c": 10.303}, "sites": [["La", "2g", 0, 0.5, 0.2487], ["Pd", "1a", 0, 0, 0], ["Pd", "1b", 0.5, 0.5, 0], ["Pd", "2g", 0, 0.5, 0.6275], ["Al", "1c", 0.5, 0.5, 0.5], ["Ge", "1d", 0, 0, 0.5], ["Ge", "2g", 0, 0.5, 0.8711]], "relaxed_in": "r²SCAN", "starting_structure": "a calculated one from the Alexandria database"}, "ground_state": {"method": "r²SCAN", "program": "dft", "energy_above_hull_meV_per_atom": 31, "magnetic_order": "none"}, "notes_on_the_results": {"notes": ["The free electrons' plasma energy is 4.18 eV (4.7 across c and 2.8 along c). The plasmon is given for light polarised across c, where the crystal conducts best. That polarisation's ε₁ first rises through zero at 3.06 eV, but with an ε₂ of 6.8 that is too damped to count as a plasmon. The lowest zero that is sharp, or has little loss, is the plasmon at 12.91 eV.", "Up to 8 eV, the mean ε₂ of the transitions between bands has a local peak of 9.4 at 4.0 eV. For light polarised across c, the ε₂ of the transitions between bands is already over 1 at 0.3 eV, the lowest energy that is looked at, so no onset is given. A clear window, in which it stays under 1 just above the plasmon, is looked for only where the plasmon lies under 5 eV.", "At 633 nm, depending on the polarisation, it reflects 51% across c and 59% along c, a contrast of 7 points by the unrounded values.", "Between 0.5 and 5 eV, a small sphere of it in water absorbs with its most prominent peak at 2.96 eV, where its cross-section for each volume is 35 μm² per μm³ and ε is −0.97 + 6.9i for the polarisation that absorbs most. By 5 eV that cross-section has risen further, to 58. The sphere's plasmon needs ε₁ near −3.5 and a small ε₂.", "From 5.04 eV to 6.47 eV, ε₁ is negative for one polarisation and positive for another, and that is the widest of several such stretches. But to count as hyperbolic it has to be larger in size than ε₂ in both, and no such range is 0.05 eV wide. Within that stretch it comes nearest at 5.83 eV, where ε is 1.1 + 6.8i across c and −1.2 + 7.1i along c."]}, "run_times": {"this_property": ["r²SCAN single point with independent-particle optics (10 atoms, 294 k-points, 147-point k-mesh for the optics, 174 bands, k·p interpolation between the k-points): 95 s on 4 vCPUs (AMD EPYC)."]}}